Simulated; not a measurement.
{"formula": "Sr2FeSbO6", "space_group": "Fm-3m", "property": "band gap", "method": {"name": "HSE06, without phonons or spin–orbit coupling, but for the values that name the coupling", "program": "dft", "known_error": "In our tests on 44 magnetic insulators of 3d metals, HSE06 missed the measured gap, mostly an edge of absorption, by 0.7 eV on average, and was usually too wide."}, "notes": ["Whether the gap is direct is judged in the zone of the magnetic cell, which is twice as large as the crystal's primitive cell and folds its bands.", "Excitations within a partly filled d shell can absorb light far below this gap.", "That is with the moments along c, and is only an estimate, since a magnet's band edges may be other states in the two methods.", "The remaining notes are on the crystal's structure and ground state.", "r²SCAN+U can choose the wrong magnetic order, or give one to a crystal that really has none."], "values": {"band_gap_eV": 3.46, "gap_type": "direct", "least_direct_gap_eV": 3.46, "band_gap_with_spin_orbit_eV": 3.45, "sizes_of_the_largest_moments_within_atomic_spheres_μB": {"Fe": 4.04}}, "structure": {"cell": {"a": 7.939}, "sites": [["Sr", "8c", 0.25, 0.25, 0.25], ["Fe", "4a", 0, 0, 0], ["Sb", "4b", 0.5, 0.5, 0.5], ["O", "24e", 0.2519, 0, 0]], "relaxed_in": "r²SCAN+U (U = 2.5 eV on Fe)", "starting_structure": "a calculated one from the Open Quantum Materials Database"}, "ground_state": {"method": "r²SCAN+U", "program": "dft", "energy_above_hull_meV_per_atom": 8, "band_gap_eV": 2.47, "band_gap_with_spin_orbit_eV": 2.47, "magnetic_order": "antiferromagnetic"}, "notes_on_the_results": {"notes": ["The gap with spin–orbit coupling is HSE06's, less the 0.01 eV that the coupling takes from the gap in r²SCAN+U on this structure.", "The remaining notes are on the crystal's structure and ground state.", "The crystal lies 8 meV per atom above another structure of this formula, one from Alexandria in space group P2_1/c."]}, "run_times": {"this_property": ["HSE06 single point with band energies (20 atoms, 32 k-points, bands at 1 k-point, spin-polarised): 28 s on 16 vCPUs (AMD EPYC)."]}}